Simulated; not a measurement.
{"formula": "BaAlSn", "space_group": "P-6m2", "property": "plasma frequency and Fermi velocity", "method": {"name": "r²SCAN", "program": "The DFT code and BoltzTraP2 26.3.1", "known_error": "In our tests on 28 metals, its plasma frequencies missed the measured ones by 13% in the median and were mostly too high, most of all in the magnets Fe and FeSn, at 1.7 and 2.6 times the measured."}, "notes": ["BoltzTraP2 interpolated the bands from 168 irreducible k-points. The sums over the Fermi surface are at 300 K, without spin–orbit coupling. The plasma frequency is Drude's, unscreened. All electrons are taken to have one mean free path λ, which isn't calculated. Correlations that make electrons heavier are left out."], "values": {"plasma_frequency_eV": 3.38, "rms_fermi_velocity_1e5_m_per_s": 5.67, "resistivity_times_mean_free_path_1e-16_ohm_m2": 24.9, "lowest_plasma_frequency_eV": 2.33, "highest_plasma_frequency_eV": 3.8, "resistivity_times_mean_free_path_along_best_axis_1e-16_ohm_m2": 20.1, "resistivity_times_mean_free_path_along_worst_axis_1e-16_ohm_m2": 48.1}, "structure": {"cell": {"a": 4.646, "c": 5.225}, "sites": [["Ba", "1a", 0, 0, 0], ["Al", "1d", "1/3", "2/3", 0.5], ["Sn", "1f", "2/3", "1/3", 0.5]], "relaxed_in": "r²SCAN", "starting_structure": "a calculated one from the Materials Project"}, "ground_state": {"method": "r²SCAN", "program": "dft", "energy_above_hull_meV_per_atom": 15, "magnetic_order": "none"}, "notes_on_the_results": {"notes": ["The plasma frequency is 3.80 eV in the ab plane and 2.33 along c, with a root mean square of 3.38. On their own k-mesh, these sums have 0.44 states per eV and atom at the Fermi level.", "The resistivity times λ is 20.1 × 10⁻¹⁶ Ω m² in the ab plane and 48.1 along c, with a harmonic mean of 24.9.", "The remaining notes are on the crystal's structure and ground state.", "Another structure of this formula, one from Alexandria in space group P6_3/mmc, lies 5 meV per atom below the crystal."]}, "run_times": {"this_property": ["r²SCAN single point with band energies, 3 runs (3 atoms, 648 k-points): from 11 s (bands at 168 k-points) to 13 s (bands at 320 k-points) on 4 vCPUs (AMD EPYC), summing to 36 s.", "BoltzTraP2, band interpolation and Boltzmann transport, 2 runs (3 atoms, 2 bands): 4 s (70 irreducible k-points) and 5 s (168 irreducible k-points) on 4 vCPUs (AMD EPYC).", "Together these used 3.0 vCPU-minutes."]}}